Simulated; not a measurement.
{"formula": "LaAg2", "space_group": "Imma", "property": "surface energy and work function", "of": {"face": "(0 1 1)", "termination": "LaAg, with Ag at 0.91 Å beneath it as cut"}, "method": {"name": "r²SCAN on a slab", "program": "dft", "known_error": "In our r²SCAN tests, work functions were 0.2 eV too low on average and up to 0.7 (37 faces of 16 crystals), and five elements' mean surface energies within 21% of measurement; compounds' are untested."}, "notes": ["The surface stress is rough: in our test on one face of a metal, it went from 0.8 to 1.9 N/m with the mesh and the thickness.", "The cut breaks 22.5 La–Ag (3.29 to 3.40 Å), 3.8 Ag–Ag (2.80 Å) and 3.8 La–La (3.74 Å) bonds per nm², for the two new faces together.", "The slab is bare and stoichiometric. A learned potential (PET-OMat) chose its cut and starting positions, from which r²SCAN relaxed it. A reconstruction may have been missed, and no other thickness was tried."], "caution": "The crystal's structure or ground state is in some doubt; see the notes after the results.", "values": {"surface_energy_J_per_m2": 0.84, "work_function_eV": 2.98, "tensile_surface_stress_averaged_over_directions_N_per_m": 0.3, "outer_atoms_move_out_from_slab_middle_A": {"La": -0.17, "Ag": -0.15}}, "structure": {"cell": {"a": 4.805, "b": 7.388, "c": 8.253}, "sites": [["La", "4e", 0, 0.25, 0.0338], ["Ag", "8h", 0, 0.0414, 0.6653]], "relaxed_in": "r²SCAN", "starting_structure": "a calculated one from the Materials Project", "slab": {"atoms": 18, "thickness_A": 16.5, "surface_cell": {"a": 4.81, "b": 6.04, "gamma": 66.5}}}, "ground_state": {"method": "r²SCAN", "program": "dft", "energy_above_hull_meV_per_atom": 0, "magnetic_order": "none"}, "notes_on_the_results": {"notes": ["Another cut of this face gives 0.86 J/m².", "The remaining notes are on the crystal's structure and ground state.", "Learned potentials relaxed some other structures of this formula and put them higher, and DFT didn't calculate them, so one may still be lower."]}, "run_times": {"this_property": ["The learned potential PET-OMat, first guess at the structure, which DFT may not use (6 atoms): 10 s on 4 vCPUs (AMD EPYC).", "The learned potential PET-OMat, screening and relaxations of candidate slabs, 3 runs (at most 112 atoms): from 29 s (1 face) to 97 s (12 faces) on 16 vCPUs, summing to 2.6 min.", "r²SCAN relaxation in a fixed cell, 5 runs (cell with vacuum): from 25 s (18 atoms, 64 k-points, 4 steps) to 46 s (24 atoms, 40 k-points, 5 steps) on 16 vCPUs (AMD EPYC), summing to 2.9 min.", "r²SCAN single point, 7 runs: from 14 s (6 atoms, 12×12×12 k-mesh) to 56 s (24 atoms, 96 k-points, cell with vacuum) on 16 vCPUs (AMD EPYC), summing to 3.8 min.", "r²SCAN single point (6 atoms, 1,296 k-points): 52 s on 4 vCPUs (AMD EPYC).", "Together these used 2.5 vCPU-hours.", "These runs were for 5 cuts of its faces together."]}}